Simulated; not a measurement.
{"material": "amorphous SiO₂/largely crystalline HfO₂ with an oxide layer of 75% Lu and 25% V", "family": "dipole layers between amorphous silica and largely crystalline hafnia", "design": {"dopant": "Lu", "codopant": "V", "share": 25}, "added_cations_1e14_per_cm2": {"Lu": 5.44, "V": 1.81}, "method": "Learned potentials made this structure. NEP89 quenched the two films, and PET-MAD relaxed them, and then, with every mass set to 25 u, melted the middle of the stack at 5000 K, held it at 3200 K for 4.5 ps, cooled it to 1400 K in 9 ps and then to 100 K, and relaxed it. r²SCAN at 500 eV (PAW, Γ point, dipole correction) then relaxed it for up to 12 steps, towards 0.12 eV/Å. Atoms tagged 0 stayed where the potentials put them, and those tagged 2 moved as one body. The undoped stacks' and crystalline oxides' values were calculated beforehand in the DFT code, with the same PAW files. A threshold shift is the vacuum step of a blank, which is the same stack with a layer of HfO₂, less this stack's.", "check_against_measurements": "This method missed its check: for six elements, differences between mean shifts were 0.32 V off, where 0.25 was allowed and predicting no change gives 0.44. That supports a large change's direction, and not its size. The other quantities are unchecked. No measured shift was compared for Lu. No measured shift was compared for V.", "limits": "There is no silicon channel, gate metal or fixed charge, and the layer was put at the interface by hand. The potentials have no explicit long-range electrostatics. PET-MAD's energies favour large dipoles more than r²SCAN's do, so it probably exaggerates differences between layers. The slab's free faces can set its gap. The melt's height is fixed by an assumed volume for each oxide, which the added thickness mostly repeats.", "note": "This is one small glass. Its step scatters from glass to glass by 0.6 to 1.2 V, depending on the layer, so only the mean of many is a prediction. A state's shares are as the DFT code divides it among the atoms, and another division would give other shares.", "zero_of_the_shifts": "The blank only adds HfO₂ to HfO₂, which should shift nothing, yet its vacuum step lies 0.26 ± 0.05 V from that of the stack with no layer, for an unknown cause. So the zero of these shifts is unsure by about that much, and those from the blank were mostly more negative than the measured ones. This layer's mean shift is negative from the blank and positive from the stack with no layer, so the calculation doesn't show which way it moves a threshold.", "threshold_shift_of_all_cells_V": {"mean": -0.107, "standard_error": 0.081, "cells": 127, "mean_from_the_stack_with_no_layer": 0.166}, "r2SCAN": {"vacuum_step_hafnia_less_silica_eV": -0.513, "slab_gap_eV": 2.157, "highest_filled_state_shares": {"O": 0.94, "Si": 0.0, "Hf": 0.05, "Lu": 0.01, "V": 0.0}, "lowest_empty_state_shares": {"O": 0.24, "Si": 0.0, "Hf": 0.02, "Lu": 0.01, "V": 0.73}, "threshold_shift_V": -1.031, "largest_force_left_eV_per_angstrom": 0.109, "dopants": {"Lu": {"effective_coordination_number": 5.36, "oxygen_bond_angstrom": 2.188, "share_of_its_oxygens_on_Si": 0.46, "share_of_its_oxygens_on_Hf": 0.57}, "V": {"effective_coordination_number": 3.99, "oxygen_bond_angstrom": 1.731, "share_of_its_oxygens_on_Si": 0.0, "share_of_its_oxygens_on_Hf": 0.78}}, "Si_O_Si_bridges": 40, "oxygens_on_one_Si": 16, "O_O_bonds": 0}, "structure_from_the_learned_potentials": {"cell_angstrom": [10.5, 10.5, 29.0], "elements": "O Si Si Si O O O Si O O O O O O O Si O O Si Si O O Si O O Si O O Si O Si O Si O Si O O O Si O O O O O Si Si O O O Si O O O O Si O O Si O O O O O Si O Si O Si Si Si O O O O O Hf O Hf O O Hf Hf Hf Hf Hf O O O Hf O O O O Hf O Hf O O O O O O O O O O O O O Hf O Hf Hf O Hf Hf O O O O Hf Hf O O O Hf O O Hf O Hf Hf Hf O O O Hf O O O O Hf O O O O O Lu O O O Lu Lu O O O O V O O Lu O V O Lu Lu", "tags": "1110101001101010110001001000111010000111111011110110101010000101001110101111211111112121212222212212122212221221222111112111222111222211221221211111111111111111111111", "positions_angstrom": [[4.096, 8.754, 10.569], [7.309, 9.84, 10.112], [2.551, 8.611, 11.13], [6.634, 8.382, 7.318], [4.63, 3.123, 15.085], [3.826, 2.789, 8.633], [8.901, 10.185, 10.085], [9.465, 2.589, 8.085], [0.504, 2.255, 7.622], [0.683, 5.605, 10.414], [0.894, 0.814, 9.796], [0.215, 10.23, 7.579], [6.819, 8.878, 11.304], [9.564, 5.928, 5.898], [6.578, 0.73, 10.541], [0.152, 10.073, 5.944], [0.374, 5.564, 13.018], [4.997, 2.609, 10.922], [8.408, 1.641, 5.649], [4.251, 2.934, 7.093], [5.741, 6.997, 7.32], [5.275, 1.208, 13.026], [5.97, 5.375, 7.24], [7.142, 5.053, 6.177], [8.818, 4.743, 11.855], [5.689, 0.572, 5.911], [8.088, 7.968, 6.774], [10.138, 7.206, 8.209], [9.842, 0.978, 10.459], [1.071, 4.768, 15.513], [5.749, 5.332, 10.095], [8.391, 1.663, 7.283], [3.787, 3.273, 10.137], [6.766, 9.087, 8.76], [2.854, 0.858, 5.956], [1.548, 0.157, 5.284], [4.211, 0.313, 5.241], [2.436, 3.124, 10.94], [0.248, 7.145, 9.726], [6.349, 4.854, 11.486], [5.769, 6.908, 10.086], [7.324, 2.611, 12.261], [4.13, 4.903, 10.221], [4.683, 4.481, 6.794], [7.416, 4.227, 12.522], [5.429, 8.044, 11.2], [8.718, 2.296, 16.763], [9.265, 2.286, 9.653], [3.076, 2.492, 6.031], [5.258, 1.673, 14.609], [1.503, 8.139, 9.901], [6.43, 4.784, 8.676], [9.595, 7.219, 10.951], [9.149, 4.119, 7.689], [10.007, 5.767, 11.622], [2.651, 0.53, 7.567], [5.138, 7.548, 12.679], [9.586, 7.378, 6.675], [9.504, 0.503, 5.25], [8.792, 3.213, 5.25], [6.974, 1.133, 5.06], [2.404, 1.072, 14.216], [6.045, 9.573, 6.405], [6.076, 1.73, 11.699], [5.433, 1.809, 6.947], [8.686, 4.574, 6.195], [10.107, 1.264, 11.993], [4.581, 1.696, 18.752], [0.553, 4.217, 14.06], [1.196, 0.878, 8.2], [6.787, 2.119, 14.993], [10.424, 8.464, 5.778], [8.296, 2.544, 20.104], [9.887, 0.67, 18.587], [1.531, 2.615, 20.296], [1.346, 1.278, 18.638], [10.178, 1.217, 22.125], [3.039, 4.067, 19.708], [6.661, 3.376, 18.013], [5.668, 8.514, 18.077], [7.941, 1.42, 18.429], [10.275, 4.076, 19.85], [9.985, 9.37, 19.683], [1.342, 6.845, 18.616], [6.678, 4.996, 23.513], [1.384, 5.22, 20.053], [4.929, 8.948, 23.878], [4.992, 2.535, 20.147], [4.929, 7.58, 22.407], [10.147, 5.678, 18.12], [3.173, 3.745, 21.927], [6.677, 6.463, 22.119], [10.181, 3.745, 21.93], [10.177, 4.994, 23.516], [3.175, 1.216, 22.122], [6.631, 4.219, 19.809], [4.924, 3.698, 23.878], [1.43, 8.944, 23.879], [5.123, 8.108, 15.468], [10.176, 6.464, 22.123], [8.257, 7.784, 17.665], [1.429, 3.698, 23.89], [1.426, 0.887, 23.94], [8.427, 0.891, 23.939], [0.206, 8.398, 18.168], [8.424, 6.142, 23.937], [6.684, 3.743, 21.93], [4.928, 0.889, 23.932], [3.33, 5.708, 14.187], [4.928, 2.33, 22.406], [6.685, 8.993, 21.924], [5.881, 9.661, 16.447], [1.427, 7.579, 22.405], [1.426, 6.141, 23.937], [8.428, 7.581, 22.405], [3.778, 7.638, 14.119], [4.729, 5.144, 19.764], [5.115, 5.35, 16.604], [7.11, 4.638, 14.044], [4.895, 7.843, 20.314], [10.177, 10.241, 23.51], [4.669, 6.594, 18.215], [1.24, 10.339, 20.019], [8.043, 5.274, 16.669], [3.179, 6.465, 22.123], [6.68, 10.244, 23.509], [10.18, 8.994, 21.923], [7.848, 10.106, 19.456], [6.808, 8.441, 19.768], [8.605, 7.734, 20.299], [1.427, 2.332, 22.414], [8.429, 2.334, 22.412], [3.176, 10.241, 23.509], [8.432, 3.699, 23.889], [1.426, 7.781, 20.343], [8.498, 5.036, 19.765], [3.176, 4.993, 23.514], [6.681, 1.215, 22.12], [3.562, 2.839, 18.061], [4.929, 6.141, 23.94], [8.431, 8.948, 23.88], [6.5, 4.019, 15.903], [3.177, 8.993, 21.922], [2.352, 8.852, 14.891], [4.732, 0.458, 15.487], [3.464, 0.589, 19.076], [0.042, 0.006, 14.797], [3.2, 4.427, 15.969], [6.676, 6.25, 18.91], [7.682, 10.257, 16.119], [3.064, 7.838, 18.159], [2.554, 5.199, 12.132], [8.775, 1.183, 14.989], [1.789, 0.554, 16.831], [1.764, 3.504, 13.31], [2.825, 5.367, 17.963], [2.181, 9.98, 11.811], [1.676, 10.435, 15.208], [5.846, 0.921, 18.073], [0.404, 3.136, 18.182], [3.089, 9.174, 19.834], [9.776, 3.323, 14.458], [8.348, 6.252, 18.112], [2.534, 7.354, 12.182], [1.706, 1.45, 12.234], [9.872, 4.048, 16.59]]}, "structure_after_r2SCAN": {"cell_angstrom": [10.5, 10.5, 29.0], "elements": "O Si Si Si O O O Si O O O O O O O Si O O Si Si O O Si O O Si O O Si O Si O Si O Si O O O Si O O O O O Si Si O O O Si O O O O Si O O Si O O O O O Si O Si O Si Si Si O O O O O Hf O Hf O O Hf Hf Hf Hf Hf O O O Hf O O O O Hf O Hf O O O O O O O O O O O O O Hf O Hf Hf O Hf Hf O O O O Hf Hf O O O Hf O O Hf O Hf Hf Hf O O O Hf O O O O Hf O O O O O Lu O O O Lu Lu O O O O V O O Lu O V O Lu Lu", "tags": "1110101001101010110001001000111010000111111011110110101010000101001110101111211111112121212222212212122212221221222111112111222111222211221221211111111111111111111111", "positions_angstrom": [[4.156, 8.682, 10.529], [7.319, 9.89, 10.045], [2.613, 8.488, 11.09], [6.634, 8.382, 7.318], [4.778, 2.663, 14.939], [3.826, 2.789, 8.633], [8.911, 10.204, 10.078], [9.465, 2.589, 8.085], [0.504, 2.255, 7.622], [0.694, 5.493, 10.26], [0.914, 0.808, 9.795], [0.215, 10.23, 7.579], [6.826, 9.0, 11.291], [9.564, 5.928, 5.898], [6.526, 0.784, 10.255], [0.152, 10.073, 5.944], [0.487, 5.331, 12.876], [4.898, 2.563, 11.007], [8.408, 1.641, 5.649], [4.251, 2.934, 7.093], [5.741, 6.997, 7.32], [5.422, 0.882, 12.813], [5.97, 5.375, 7.24], [7.142, 5.053, 6.177], [8.88, 4.614, 11.734], [5.689, 0.572, 5.911], [8.088, 7.968, 6.774], [10.138, 7.206, 8.209], [9.863, 0.981, 10.456], [1.158, 4.611, 15.418], [5.802, 5.324, 10.106], [8.391, 1.663, 7.283], [3.782, 3.272, 10.128], [6.766, 9.087, 8.76], [2.854, 0.858, 5.956], [1.548, 0.157, 5.284], [4.211, 0.313, 5.241], [2.4, 3.129, 10.872], [0.3, 7.068, 9.694], [6.4, 4.775, 11.466], [5.934, 6.896, 10.08], [7.364, 2.485, 12.054], [4.181, 4.892, 10.226], [4.683, 4.481, 6.794], [7.498, 4.069, 12.42], [5.518, 8.044, 11.152], [8.919, 1.877, 16.547], [9.288, 2.288, 9.655], [3.076, 2.492, 6.031], [5.421, 1.246, 14.418], [1.583, 8.021, 9.849], [6.43, 4.784, 8.676], [9.698, 7.134, 10.968], [9.149, 4.119, 7.689], [10.081, 5.623, 11.518], [2.651, 0.53, 7.567], [5.296, 7.448, 12.598], [9.586, 7.378, 6.675], [9.504, 0.503, 5.25], [8.792, 3.213, 5.25], [6.974, 1.133, 5.06], [2.697, 0.844, 14.039], [6.045, 9.573, 6.405], [6.083, 1.637, 11.544], [5.433, 1.809, 6.947], [8.686, 4.574, 6.195], [10.147, 1.22, 11.994], [4.72, 1.139, 18.537], [0.674, 4.031, 13.97], [1.196, 0.878, 8.2], [6.959, 1.712, 14.76], [10.424, 8.464, 5.778], [8.483, 1.949, 19.84], [10.064, 0.082, 18.311], [1.676, 2.021, 20.084], [1.49, 0.736, 18.438], [10.336, 0.581, 21.894], [3.17, 3.495, 19.502], [6.793, 2.816, 17.787], [5.756, 8.034, 17.927], [8.137, 0.823, 18.13], [10.395, 3.508, 19.66], [10.15, 8.783, 19.436], [1.492, 6.266, 18.404], [6.836, 4.36, 23.282], [1.533, 4.636, 19.865], [5.087, 8.312, 23.647], [5.169, 1.917, 19.938], [5.087, 6.944, 22.176], [10.255, 5.147, 18.039], [3.332, 3.109, 21.696], [6.836, 5.827, 21.888], [10.339, 3.109, 21.699], [10.335, 4.358, 23.285], [3.334, 0.58, 21.891], [6.776, 3.62, 19.604], [5.083, 3.062, 23.647], [1.588, 8.308, 23.648], [5.413, 7.664, 15.363], [10.335, 5.828, 21.892], [8.281, 7.305, 17.534], [1.588, 3.061, 23.659], [1.585, 0.251, 23.709], [8.586, 0.255, 23.708], [0.327, 7.796, 17.92], [8.582, 5.506, 23.706], [6.843, 3.107, 21.699], [5.087, 0.253, 23.701], [3.532, 5.459, 14.064], [5.086, 1.694, 22.175], [6.843, 8.357, 21.693], [6.129, 9.231, 16.354], [1.585, 6.943, 22.173], [1.585, 5.505, 23.706], [8.586, 6.945, 22.174], [4.013, 7.38, 14.069], [4.876, 4.538, 19.568], [5.244, 4.872, 16.423], [7.246, 4.356, 13.965], [5.04, 7.218, 20.089], [10.336, 9.605, 23.279], [4.803, 6.057, 18.067], [1.394, 9.754, 19.779], [8.184, 4.789, 16.585], [3.338, 5.829, 21.892], [6.838, 9.608, 23.278], [10.338, 8.357, 21.692], [8.017, 9.546, 19.259], [6.967, 7.889, 19.552], [8.767, 7.118, 20.038], [1.585, 1.696, 22.183], [8.588, 1.698, 22.18], [3.335, 9.604, 23.278], [8.591, 3.063, 23.657], [1.573, 7.208, 20.108], [8.613, 4.467, 19.631], [3.335, 4.357, 23.283], [6.84, 0.579, 21.888], [3.717, 2.285, 17.871], [5.088, 5.505, 23.709], [8.589, 8.311, 23.649], [6.651, 3.571, 15.779], [3.335, 8.356, 21.691], [2.571, 8.592, 14.731], [5.009, -0.057, 15.236], [3.612, 0.013, 18.821], [0.277, -0.249, 14.455], [3.328, 4.026, 15.704], [6.805, 5.693, 18.74], [7.932, 9.956, 16.133], [3.195, 7.292, 17.914], [2.656, 5.085, 12.106], [8.954, 0.818, 14.774], [1.97, 0.19, 16.573], [1.977, 3.333, 13.355], [2.973, 4.81, 17.772], [2.172, 9.852, 11.734], [1.895, 10.172, 14.948], [5.991, 0.368, 17.861], [0.587, 2.614, 17.975], [3.259, 8.605, 19.607], [9.937, 3.069, 14.297], [8.485, 5.777, 18.032], [2.654, 7.214, 12.116], [1.782, 1.347, 12.167], [10.034, 3.636, 16.461]]}, "run_times": ["melt and quench of 2 cells with the learned potential PET-MAD, 64 runs (166 atoms): 2,154 to 5,784 s each on 4 vCPUs (AMD EPYC, Intel Xeon).", "r²SCAN relaxation, 128 runs (166 atoms): 105 to 1,331 s each on 16 vCPUs (AMD EPYC, Intel Xeon).", "HSE06 single point, 4 runs (166 atoms): 448 to 877 s each on 16 vCPUs (AMD EPYC, Intel Xeon)."]}